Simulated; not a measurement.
{"formula": "Tl2In2TeSe3", "space_group": "Fmm2", "property": "band gap", "method": {"name": "HSE06, without phonons or spin–orbit coupling, but for the values that name the coupling", "program": "dft", "known_error": "In our tests on 56 compounds of Tl, Pb or Bi, HSE06 without spin–orbit coupling missed the measured gap by 0.5 eV on average, and was usually too wide."}, "notes": ["The change that spin–orbit coupling makes to the gap is from HSE06 made self-consistent with it.", "In our tests on 16 gaps under 4 eV, HSE06 with the coupling was 0.2 eV narrower than measured on average, and it can be 1 eV narrower in an ionic crystal.", "Coordinates of k are in the reciprocal axes of the conventional cell."], "structure": {"cell": {"a": 6.947, "b": 11.622, "c": 11.578}, "sites": [["Tl", "8b", 0.25, 0.25, 0], ["In", "8d", 0.2448, 0, 0.2438], ["Te", "4a", 0, 0, 0.9314], ["Se", "4a", 0, 0, 0.5766], ["Se", "8c", 0, 0.172, 0.2477]], "relaxed_in": "r²SCAN+rVV10", "starting_structure": "a calculated one from the Open Quantum Materials Database"}, "values": {"band_gap_eV": 1.01, "gap_type": "direct", "valence_top_at": "zone-boundary point k = (0, 1, 1)", "conduction_bottom_at": "zone-boundary point k = (0, 1, 1)", "least_direct_gap_eV": 1.01, "band_gap_with_spin_orbit_eV": 0.8, "least_direct_gap_with_spin_orbit_eV": 0.8}, "ground_state": {"method": "r²SCAN+rVV10", "program": "dft", "energy_above_hull_meV_per_atom": 11, "band_gap_eV": 0.85, "band_gap_with_spin_orbit_eV": 0.63, "magnetic_order": "none"}, "notes_on_the_results": {"notes": ["The coupling changes the ground state's gap by at most a third, and on average narrows its direct gaps by under a third of the least one, so the bands are taken not to be inverted by it."]}, "run_times": {"this_property": ["HSE06 single point with band energies, 2 runs (8 atoms): 30 s (45 k-points, bands at 5 k-points) and 47 s (4×4×4 k-mesh, bands at 4 k-points) on 16 vCPUs (Intel Xeon).", "HSE06+SOC single point with band energies (8 atoms, 45 k-points, bands at 2 k-points): 4.1 min on 32 vCPUs (Intel Xeon).", "Together these used 2.5 vCPU-hours."]}}